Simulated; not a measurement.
{"formula": "PdC10N2H10Cl2", "space_group": "P-1", "property": "electric field gradients and quadrupole couplings", "method": {"name": "r²SCAN+rVV10", "program": "dft", "known_error": "In our tests on 74 crystals, 83 quadrupole couplings of various elements lay typically 10% from the measured ones, and within 25% four times in five, though small ones can be far off."}, "notes": ["The gradients are for atoms at rest. Vzz is the tensor's principal value of largest size. A coupling is the size of eQVzz/h, for the isotope's tabulated quadrupole moment Q (Stone, IAEA, INDC(NDS)-0833, 2021). A site's number counts its element's sites in the structure's order.", "Our tests had no ²H, and no ¹⁴N in a molecule. Where water or a CH₃, NH₃ or NH₄ group turns, a measured coupling is an average, and can be far smaller.", "The remaining notes are on the crystal's structure and ground state.", "In a crystal of molecules, the gap in r²SCAN+rVV10 was typically 35 to 45% narrower than by G₀W₀ in our tests."], "caution": "Some of these results are doubtful; see the notes after them.", "values": {"sites": {"N": {"Vzz_1e21_V_per_m2": -3.93, "asymmetry": 0.09, "isotope": "14N", "quadrupole_coupling_size_MHz": 1.94, "highest_NQR_line_MHz": 1.5}, "H1": {"Vzz_1e21_V_per_m2": 2.88, "asymmetry": 0.09, "isotope": "2H", "quadrupole_coupling_size_MHz": 0.199, "highest_NQR_line_MHz": 0.153}, "H2": {"Vzz_1e21_V_per_m2": 2.8, "asymmetry": 0.04, "isotope": "2H", "quadrupole_coupling_size_MHz": 0.194, "highest_NQR_line_MHz": 0.147}, "H3": {"Vzz_1e21_V_per_m2": 2.82, "asymmetry": 0.03, "isotope": "2H", "quadrupole_coupling_size_MHz": 0.195, "highest_NQR_line_MHz": 0.148}, "H4": {"Vzz_1e21_V_per_m2": 2.82, "asymmetry": 0.05, "isotope": "2H", "quadrupole_coupling_size_MHz": 0.195, "highest_NQR_line_MHz": 0.149}, "H5": {"Vzz_1e21_V_per_m2": 2.82, "asymmetry": 0.07, "isotope": "2H", "quadrupole_coupling_size_MHz": 0.195, "highest_NQR_line_MHz": 0.149}, "Pd": {"Vzz_1e21_V_per_m2": null}, "C1": {"Vzz_1e21_V_per_m2": -2.83, "asymmetry": 0.88}, "C2": {"Vzz_1e21_V_per_m2": 3.3, "asymmetry": 0.15}, "C3": {"Vzz_1e21_V_per_m2": 3.08, "asymmetry": 0.1}, "C4": {"Vzz_1e21_V_per_m2": 4.01, "asymmetry": 0.03}, "C5": {"Vzz_1e21_V_per_m2": -2.98, "asymmetry": 0.95}, "Cl": {"Vzz_1e21_V_per_m2": 18.4, "asymmetry": 0.15, "Vzz_axis": "towards a neighbouring Pd", "isotope": "35Cl", "quadrupole_coupling_size_MHz": 36.3, "highest_NQR_line_MHz": 18.2}}}, "structure": {"cell": {"a": 5.39, "b": 6.747, "c": 7.57, "alpha": 81.91, "beta": 85.27, "gamma": 91.52}, "sites": [["N", "2i", 0.2462, 0.8575, 0.8508], ["H", "2i", 0.0555, 0.9221, 0.6263], ["H", "2i", 0.2241, 0.3872, 0.1124], ["H", "2i", 0.2696, 0.3945, 0.4383], ["H", "2i", 0.3564, 0.7613, 0.4298], ["H", "2i", 0.457, 0.7784, 0.0643], ["Pd", "1a", 0, 0, 0], ["C", "2i", 0.2179, 0.8512, 0.677], ["C", "2i", 0.3795, 0.3197, 0.1768], ["C", "2i", 0.3875, 0.7616, 0.5694], ["C", "2i", 0.4069, 0.3251, 0.3566], ["C", "2i", 0.4435, 0.7726, 0.9233], ["Cl", "2i", 0.0512, 0.2823, 0.7852]], "relaxed_in": "r²SCAN+rVV10", "starting_structure": "a measured one from the Crystallography Open Database"}, "ground_state": {"method": "r²SCAN+rVV10", "program": "dft", "energy_above_hull_meV_per_atom": 235, "magnetic_order": "none"}, "notes_on_the_results": {"notes": ["In 10²¹ V/m², Vzz comes out as −10.8 (asymmetry 0.04) at Pd. That isn't given as a value, since it's what is left of large parts that cancel, on which our codes have disagreed.", "By Löwdin's projections, Cl's p orbital along the axis of Vzz holds 1.65 electrons, and the two across it 1.96 each on average. These counts move charge from anions to cations, so they compare only between sites with like neighbours, and to about 0.03 electron. In our tests such counts followed large changes of a gradient, but not always those of about 10%.", "Where the asymmetry is near 1, Vzz's sign and axis say little."]}, "run_times": {"this_property": ["r²SCAN+rVV10 single point with electric field gradients (25 atoms, 150 k-points): 15 s on 16 vCPUs (AMD EPYC).", "r²SCAN+rVV10 single point (25 atoms, 150 k-points): 16 s on 16 vCPUs (AMD EPYC).", "Together these used 8.3 vCPU-minutes."]}}